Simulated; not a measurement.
{"material": "amorphous Zn₇₃Mg₂₇ oxide", "family": "amorphous oxide semiconductors", "design": {"base": "Zn", "second": "Mg", "second_percent": 27, "third": null, "third_percent": 0, "fourth": null, "fourth_percent": 0}, "nominal_atomic_percent": {"Mg": 13.5, "O": 50.0, "Zn": 36.5}, "method": "One cell of this glass, which learned potentials quenched from the melt and DFT then relaxed. One cell's values scatter about the glass's. Springs kept the hot anions from pairing. So fast a quench leaves more disorder than a real glass has, and the composition may really crystallise or unmix. VASP then calculated the cells in r²SCAN+rVV10 at one k-point, without spin. A cell counts as relaxed if no force is over 0.15 eV/Å. A learned potential proposes how the ions follow a strain or a field, and directions in which it slides are pinned. That can leave one cell's modulus a fifth too high. The moduli are Voigt's averages, an upper bound. Neighbours are counted within 1.32 times the cation's usual distance to its three nearest anions, and their means are over the cations. The mean bond length averages each kind of bond's median. The formation energy is from the elements' crystals and molecules, whose runs had their own cutoff and k-meshes, with no correction. The electrons' responses are plain r²SCAN's. The spectrum is of independent electrons on a finer mesh, with the empty bands raised by HSE06's shift. Tauc's line is fitted where α is 30,000 to 200,000 per cm, and no gap is given where it ends well below the cells' lowest transitions. The index is at 633 nm, from ε∞ in a finite field, with that spectrum's dispersion.", "check_against_measurements": {"summary": "Against measurements on dense films and bulk glasses of oxides and oxynitrides, this method's mean error, and its root-mean-square error in a change, were: density 1% low and 5% (45 cases); Young's modulus 18% low and 21% (29 cases); index 1% high and 3% (34 cases); dielectric constant κ 3% low and 37% (76 cases); Tauc gap 13% low and 23% (31 cases, and 1 with no value). Over amorphous materials of all sorts, they were 1% high and 2% for 50 bond lengths, and 1% high and 13% for 53 coordination numbers. No formation energy or thermal conductivity was compared.", "properties": {"density": {"bar": "met", "least_change_taken_as_resolved": "12%"}, "Young's modulus": {"bar": "missed, with an error in a change of 21% (23% among films), against a bar of 11% and 64% for predicting no change", "least_change_taken_as_resolved": "26%"}, "refractive index": {"bar": "missed, with an error in a change of 4.1% among films, against a bar of 3.5% and 19% for predicting no change", "least_change_taken_as_resolved": "7%"}, "dielectric constant κ": {"bar": "missed, with an error in a change of 37% (45% among films), against a bar of 15% and 90% for predicting no change", "least_change_taken_as_resolved": "57%"}, "mean bond length": {"bar": "missed, with an error in a change of 2.7% among films, against a bar of 2% and 22% for predicting no change", "least_change_taken_as_resolved": "4%"}, "mean coordination number": {"bar": "missed, with an error in a change of 13% (15% among films), against a bar of 10% and 69% for predicting no change", "least_change_taken_as_resolved": "17%"}}}, "atoms_in_the_cell": {"Mg": 13, "O": 49, "Zn": 36}, "density_g_per_cm3": 4.778, "youngs_modulus_gpa": 89.949, "mean_coordination": 3.98, "mean_bond_length_angstrom": 1.971, "formation_energy_ev_per_atom": -1.862, "bulk_modulus_gpa": 104.074, "shear_modulus_gpa": 33.168, "failures": [], "structure_from_the_learned_potential": {"cubic_cell_side_angstrom": 10.636, "positions_angstrom": {"Mg": [[5.754, 5.775, 0.359], [0.578, 5.723, 7.022], [10.01, 8.357, 6.733], [6.053, 1.441, 2.422], [8.817, 4.162, 6.485], [9.281, 2.389, 3.208], [5.168, 7.805, 8.658], [2.968, 5.318, 4.434], [9.417, 0.643, 5.982], [10.467, 5.637, 4.069], [3.853, 2.919, 0.362], [0.579, 0.332, 3.12], [10.445, 4.622, 9.488]], "O": [[8.388, 9.446, 2.187], [10.433, 1.436, 4.52], [6.692, 7.974, 4.377], [10.047, 1.218, 1.786], [6.321, 6.224, 9.154], [3.023, 9.627, 7.757], [0.763, 9.086, 2.571], [6.926, 1.194, 0.718], [0.426, 7.392, 8.069], [1.575, 6.016, 3.263], [3.709, 8.182, 2.889], [1.338, 1.303, 9.54], [4.695, 2.771, 2.147], [7.283, 2.475, 3.62], [3.777, 9.941, 0.279], [0.742, 5.827, 0.132], [6.793, 2.979, 8.921], [2.437, 0.58, 2.633], [1.982, 3.228, 1.112], [5.453, 10.343, 2.93], [4.583, 4.365, 6.987], [4.297, 1.664, 9.513], [7.477, 5.197, 5.566], [8.689, 7.694, 10.184], [6.06, 9.472, 9.164], [8.554, 2.226, 6.737], [4.932, 5.376, 4.048], [4.289, 4.652, 10.31], [7.697, 10.436, 5.402], [9.386, 5.213, 8.017], [5.277, 1.592, 6.198], [8.92, 0.244, 9.499], [1.027, 9.175, 10.188], [5.189, 7.571, 6.666], [2.125, 1.878, 6.59], [1.596, 4.516, 8.421], [8.841, 6.652, 2.691], [8.172, 8.19, 7.399], [3.407, 6.935, 9.02], [10.59, 4.461, 5.628], [9.962, 7.446, 4.968], [10.079, 4.12, 2.728], [5.963, 7.372, 1.419], [0.003, 10.204, 7.028], [9.46, 3.087, 10.186], [2.473, 9.372, 5.025], [2.401, 6.388, 6.031], [6.925, 4.473, 1.307], [2.68, 3.392, 4.441]], "Zn": [[9.767, 8.344, 3.142], [3.818, 2.756, 5.883], [5.939, 4.002, 3.113], [3.409, 8.165, 6.211], [3.03, 0.17, 9.29], [3.234, 5.6, 7.575], [1.777, 2.645, 8.277], [8.672, 0.227, 0.85], [1.106, 4.83, 1.801], [2.03, 8.246, 8.675], [8.613, 4.943, 1.919], [1.925, 7.902, 3.591], [7.009, 1.704, 5.431], [8.125, 6.53, 8.534], [8.598, 2.039, 8.657], [0.119, 10.466, 8.989], [8.112, 6.733, 4.678], [1.866, 10.583, 6.446], [6.754, 8.776, 6.218], [3.688, 10.099, 3.685], [0.932, 2.849, 5.259], [7.152, 9.731, 3.658], [5.683, 5.728, 5.924], [2.876, 2.43, 2.79], [2.562, 5.511, 10.104], [7.942, 9.242, 9.059], [10.594, 7.526, 10.11], [4.872, 8.965, 1.463], [5.465, 1.882, 8.017], [5.293, 7.139, 3.329], [7.848, 7.764, 1.274], [5.565, 0.259, 10.297], [5.579, 4.499, 8.683], [2.042, 9.721, 1.167], [7.456, 2.991, 0.14], [0.415, 2.179, 0.461]]}}, "structure_relaxed_by_dft": {"cubic_cell_side_angstrom": 10.628, "positions_angstrom": {"Mg": [[5.754, 5.775, 0.359], [0.584, 5.719, 7.01], [9.997, 8.345, 6.729], [6.045, 1.439, 2.421], [8.806, 4.158, 6.48], [9.272, 2.393, 3.216], [5.171, 7.8, 8.647], [2.966, 5.316, 4.423], [9.404, 0.642, 5.984], [10.455, 5.63, 4.058], [3.854, 2.928, 0.36], [0.57, 0.331, 3.126], [10.448, 4.614, 9.479]], "O": [[8.383, 9.433, 2.186], [10.423, 1.432, 4.527], [6.699, 7.969, 4.376], [10.032, 1.217, 1.799], [6.315, 6.22, 9.146], [3.019, 9.623, 7.745], [0.757, 9.085, 2.573], [6.917, 1.185, 0.72], [0.427, 7.385, 8.062], [1.571, 6.009, 3.261], [3.701, 8.162, 2.885], [1.332, 1.293, 9.538], [4.696, 2.77, 2.139], [7.279, 2.475, 3.609], [3.775, 9.951, 0.283], [0.744, 5.822, 0.13], [6.786, 2.964, 8.914], [2.42, 0.582, 2.624], [1.988, 3.23, 1.094], [5.447, 10.332, 2.931], [4.586, 4.353, 6.981], [4.269, 1.684, 9.492], [7.463, 5.172, 5.551], [8.674, 7.689, 10.18], [6.045, 9.474, 9.145], [8.546, 2.226, 6.732], [4.92, 5.37, 4.047], [4.294, 4.657, 10.309], [7.696, 10.427, 5.404], [9.384, 5.2, 8.01], [5.265, 1.57, 6.181], [8.914, 0.241, 9.49], [1.028, 9.162, 10.182], [5.182, 7.568, 6.663], [2.123, 1.881, 6.596], [1.605, 4.519, 8.415], [8.839, 6.633, 2.692], [8.166, 8.179, 7.394], [3.413, 6.935, 9.013], [10.572, 4.463, 5.62], [9.96, 7.433, 4.966], [10.078, 4.111, 2.73], [5.951, 7.366, 1.424], [10.624, 10.191, 7.02], [9.453, 3.089, 10.184], [2.467, 9.368, 5.017], [2.401, 6.375, 6.02], [6.923, 4.475, 1.299], [2.675, 3.394, 4.436]], "Zn": [[9.759, 8.322, 3.127], [3.816, 2.752, 5.871], [5.939, 4.008, 3.112], [3.398, 8.16, 6.208], [3.025, 0.167, 9.282], [3.235, 5.59, 7.572], [1.83, 2.647, 8.302], [8.671, 0.22, 0.848], [1.107, 4.823, 1.8], [2.034, 8.241, 8.673], [8.627, 4.933, 1.884], [1.914, 7.897, 3.593], [7.002, 1.708, 5.427], [8.119, 6.517, 8.526], [8.597, 2.039, 8.652], [0.119, 10.453, 8.976], [8.106, 6.715, 4.673], [1.859, 10.58, 6.435], [6.743, 8.778, 6.215], [3.679, 10.084, 3.666], [0.935, 2.852, 5.27], [7.151, 9.731, 3.658], [5.677, 5.727, 5.924], [2.876, 2.432, 2.785], [2.57, 5.517, 10.111], [7.933, 9.238, 9.046], [10.577, 7.517, 10.099], [4.855, 8.948, 1.456], [5.457, 1.87, 8.001], [5.29, 7.143, 3.347], [7.832, 7.757, 1.275], [5.554, 0.27, 10.291], [5.583, 4.49, 8.673], [2.015, 9.753, 1.156], [7.45, 2.982, 0.145], [0.415, 2.172, 0.474]]}}, "run_times": ["melt and quench on the learned potential PET-MAD-S 1.6 (with VASP's single points, to correct its pressure), 6 runs (98 to 102 atoms): 2,078 to 3,501 s each on 16 vCPUs (AMD EPYC).", "r²SCAN+rVV10 relaxation in VASP, 6 runs (98 to 102 atoms): 496 to 1,408 s each on 16 vCPUs (AMD EPYC, Intel Xeon).", "r²SCAN response to a field in VASP, 4 runs (98 to 102 atoms): 1,150 to 2,877 s each on 16 vCPUs (AMD EPYC, Intel Xeon).", "r²SCAN+rVV10 force constants in VASP, 4 runs (98 to 102 atoms): 1,420 to 1,952 s each on 16 vCPUs (AMD EPYC, Intel Xeon).", "r²SCAN+rVV10 elastic constants in VASP, 6 runs (98 to 102 atoms): 1,891 to 2,974 s each on 16 vCPUs (AMD EPYC, Intel Xeon).", "HSE06 levels in VASP, 4 runs (98 to 102 atoms): 218 to 495 s each on 16 vCPUs (AMD EPYC, Intel Xeon).", "r²SCAN optical spectrum in VASP, 4 runs (98 to 102 atoms): 987 to 1,701 s each on 16 vCPUs (AMD EPYC, Intel Xeon)."]}